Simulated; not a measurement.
{"molecule": "WI", "what": "The cross section and rate for the ionisation of tungsten monoiodide by electrons, with its polarisability, in the gas", "formula": "IW", "about": "Each species is calculated as one molecule in vacuum, in its lowest form found. Molecules are chosen to fill series, and some have never been made.", "series": ["The ions of MI, in the gas", "The ions of WX, in the gas", "The ions of WOₙI, in the gas", "The ions of WIₙ, in the gas"], "method": {"structure": "The lowest form found of the neutral, a sextet, from starts that the learned potential OrbMol-v2 proposed. It was relaxed in ωB97X-D3(BJ), in PySCF.", "cross_section": "The binary-encounter-Bethe (BEB) model of Kim and Rudd (Phys. Rev. A 50, 3954), a formula with no fitted constant, on the binding and kinetic energies of Hartree–Fock orbitals from PySCF 2.15.1. Those are in def2-TZVP. The level with the largest share (78%) of the orbital that ωB97X-D3(BJ)'s ion lacks is moved to ωB97M-V's vertical ionisation energy, as is any that lies above that, and the others keep Hartree–Fock's energies, which are often too deep. The rates depend strongly on those levels, so they're rougher than the peak. It's the total over all the ions that a collision gives, but leaves out excitation followed by autoionisation. Orbitals of like energies are listed together. Atoms beyond Ne have that basis uncontracted, and SBKJC core potentials, after Huo and Kim (Chem. Phys. Lett. 319, 576). Ionisation from those cores is left out.", "on_G₀W₀'s_levels": "The same sum, on ωB97X-D3(BJ)'s orbitals in that basis, with their binding energies from PySCF's G₀W₀ (density-fitted, by analytic continuation), and with no level moved. Each estimates a band of the photoelectron spectrum, without spin–orbit coupling, though beyond about 20 eV a real band often breaks up into satellites. Levels that DFT puts deeper than 40 eV only keep DFT's energies, and are marked so. A level's make-up is Löwdin's, in the free atoms' orbitals. Each spin has levels of its own, which only roughly stand for the ion's multiplets.", "dipole_and_polarisability": "ωB97M-V without its VV10 term, in PySCF, with all electrons in x2c-TZVPPall and diffuse functions. The polarisability is the electronic part alone, from the dipole in small static fields."}, "checks_against_measurements": ["On 1 measured peak cross section of a transition metal's compound, BEB on Hartree–Fock's levels is off by 0.30 Å² (2.0%), but that is too few to judge. BEB on G₀W₀'s levels is off by 9.7%.", "The rates, and the cross sections away from the peak, aren't checked.", "On 23 measured first photoelectron bands of transition metals' compounds (mostly closed shells), G₀W₀ is off by a mean of 0.25 eV (2.6%) and at most 0.7 eV, which passes the limit of 5% that was set beforehand. Their deeper levels aren't checked.", "On 16 measured polarisabilities (of hydrides, halides, three metallocenes and OsO4), ωB97M-V is off by a mean of 0.31 Å³ (3.6%), which passes the limit of 6% that was set beforehand, as do its trends. It had no case like this one, so this counts as unchecked."], "vertical_ionisation_energy_eV": {"ωB97M-V": 7.71, "PBE0-D3(BJ)": 7.69, "r²SCAN-D4": 7.67, "B2GP-PLYP-D3(BJ)": 7.56, "CCSD(T)": 7.59}, "Hartree–Fock_orbitals_[binding_eV,kinetic_eV,electrons]": [[8.7, 25.0, 2, "moved to the ionisation energy"], [9.0, 21.3, 1], [9.8, 12.7, 2], [10.1, 43.1, 2], [11.1, 15.7, 1], [11.4, 30.8, 2], [11.5, 16.8, 1], [23.4, 10.9, 2], [48.8, 51.2, 2], [49.9, 50.3, 1], [55.7, 48.6, 3], [90.3, 37.0, 1], [94.7, 35.8, 1]], "BEB_cross_section_Å²": {"8 eV": 0.0811, "10 eV": 0.819, "12 eV": 2.36, "15 eV": 4.84, "20 eV": 7.73, "30 eV": 10.7, "50 eV": 12.0, "70 eV": 11.8, "100 eV": 10.8, "200 eV": 7.96, "500 eV": 4.44, "1000 eV": 2.64}, "its_peak": {"eV": 52, "Å²": 12.1}, "BEB_rate_coefficient_for_Maxwellian_electrons_m³_per_s": {"kT = 2 eV": {"value": 1.2e-15, "with_the_methods'_highest_and_lowest_ionisation_energies": [1.2e-15, 1.2e-15]}, "kT = 3 eV": {"value": 6.8e-15, "with_the_methods'_highest_and_lowest_ionisation_energies": [6.8e-15, 7e-15]}, "kT = 5 eV": {"value": 3.2e-14, "with_the_methods'_highest_and_lowest_ionisation_energies": [3.2e-14, 3.2e-14]}, "kT = 10 eV": {"value": 1.2e-13, "with_the_methods'_highest_and_lowest_ionisation_energies": [1.2e-13, 1.2e-13]}}, "on_G₀W₀'s_levels": {"G₀W₀_levels_[binding_eV,kinetic_eV,electrons,make-up]": [[7.9, 34.1, 2, "60% W 5d, 38% I 5p"], [8.5, 42.4, 2, "100% W 5d"], [8.8, 22.5, 1, "63% W 6s, 35% W 5d"], [9.6, 13.1, 2, "93% I 5p"], [10.2, 21.1, 2, "61% I 5p, 39% W 5d"], [10.7, 16.4, 1, "80% I 5p"], [11.2, 17.5, 1, "73% I 5p"], [20.3, 11.1, 2, "92% I 5s"], [46.1, 50.5, 3, "100% W 5p", "DFT's"], [49.1, 49.4, 3, "100% W 5p", "DFT's"], [82.2, 37.3, 1, "100% W 5s", "DFT's"], [84.4, 36.8, 1, "100% W 5s", "DFT's"]], "BEB_cross_section_Å²": {"8 eV": 0.0305, "10 eV": 0.986, "12 eV": 2.87, "15 eV": 5.53, "20 eV": 8.57, "30 eV": 11.7, "50 eV": 13.2, "70 eV": 12.9, "100 eV": 11.8, "200 eV": 8.64, "500 eV": 4.81, "1000 eV": 2.85}, "its_peak": {"eV": 52, "Å²": 13.2}, "BEB_rate_coefficient_for_Maxwellian_electrons_m³_per_s": {"kT = 2 eV": 1.3e-15, "kT = 3 eV": 7.7e-15, "kT = 5 eV": 3.6e-14, "kT = 10 eV": 1.3e-13}, "agreement": "Its first level, at 7.86 eV, is 1% below ωB97M-V's vertical ionisation energy without its spin–orbit shift. Its peak is 9% above that on Hartree–Fock's levels, and its rate at kT = 3 eV is 14% above theirs."}, "in_ωB97M-V": {"dipole_moment_D": 3.42, "mean_polarisability_Å³": 13.8}, "atoms_in_ωB97X-D3(BJ)_Å": "W 0.000 0.000 0.000; I -2.566 -0.087 -0.304", "notes_on_the_results": {"doubts": ["The spin–orbit shift, which is only rough for a transition metal's ions, is 0.22 eV for the vertical ionisation energy."]}, "run_times": ["ωB97X-D3(BJ) relaxations of a neutral species, with its vibrations, and its single points in four functionals and with spin–orbit coupling, and its ions at that structure, its Hartree–Fock orbitals and its dipole in small fields, in PySCF (2 atoms): 500 s on 4 vCPUs (AMD EPYC).", "ωB97X-D3(BJ) single points of a neutral and its cation, with the neutral's Hartree–Fock orbitals and G0W0 levels, in PySCF (2 atoms): 23 s on 4 vCPUs (Intel Xeon)."]}